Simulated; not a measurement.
{"formula": "CaFeGe2O6", "space_group": "C2/c", "property": "dielectric response", "method": {"name": "r²SCAN+U (U = 2.5 eV on Fe) finite displacements for the vibrations and the Born charges, by forces and Berry phases, and HSE06 perturbation theory for the electronic permittivity, at 0 K, in its magnetic order", "program": "dft", "known_error": "In our tests of this method on magnetic insulators in which HSE06 gave a value, most of them with a U, the electronic permittivity was typically 5% from the measured one (12 crystals, whose mean errors reached 10%), and the static one typically 7% (15, many measured at room temperature, whose mean errors reached 21%)."}, "notes": ["Perturbation theory here doesn't take r²SCAN with spin, so the electronic permittivity is HSE06's, on the same structure.", "The indices and the reflectance, at normal incidence, hold well below the gap and above the vibrations, and the polarisability is by Clausius and Mossotti's relation. A single permittivity is a mean over directions, and the single index and the reflectance follow from the mean electronic permittivity. The principal indices are listed lowest first, and the birefringence is their spread.", "Tensors have x along a and y in the plane of a and b, and a Born tensor is that of the atom at its site's listed position, with a row for each direction of the field. An element's sites are numbered in the structure's order.", "The listed frequencies are harmonic, at Γ and transverse, with each degenerate set given once. Stability away from Γ wasn't calculated.", "The remaining notes are on the crystal's structure and ground state.", "In our tests on oxides, the gap in r²SCAN with a U missed measured ones by 0.5 eV on average, and was about as often too wide as too narrow.", "r²SCAN+U can choose the wrong magnetic order, or give one to a crystal that really has none."], "caution": "Some of these results are doubtful; see the notes after them.", "structure": {"cell": {"a": 10.187, "b": 9.056, "c": 5.434, "beta": 103.83}, "sites": [["Ca", "4e", 0, 0.1948, 0.25], ["Fe", "4e", 0, 0.588, 0.25], ["Ge", "8f", 0.2139, 0.0985, 0.7714], ["O", "8f", 0.1117, 0.4053, 0.142], ["O", "8f", 0.1323, 0.258, 0.652], ["O", "8f", 0.1427, 0.0332, 0.0233]], "relaxed_in": "r²SCAN+U (U = 2.5 eV on Fe)", "starting_structure": "a calculated one from the Materials Project"}, "values": {"static_permittivity": 10.5, "electronic_permittivity": 3.37, "ionic_permittivity": 7.13, "refractive_index": 1.84, "principal_refractive_indices": [1.819, 1.82, 1.866], "birefringence": 0.047, "reflectance_below_the_gap": 0.087, "electronic_polarisability_Å3_per_formula_unit": 12.8, "static_permittivity_tensor": [[13.3, 0, -0.93], [0, 8.83, 0], [-0.93, 0, 9.35]], "electronic_permittivity_tensor": [[3.39, 0, 0.08], [0, 3.31, 0], [0.08, 0, 3.4]], "born_charges_e": [{"site": "Ca", "mean": 2.47, "tensor": [[2.46, 0, 0.08], [0, 2.38, 0], [0.13, 0, 2.57]]}, {"site": "Fe", "mean": 2.38, "tensor": [[2.49, 0, -0.06], [0, 2.49, 0], [0.04, 0, 2.15]]}, {"site": "Ge", "mean": 3.29, "tensor": [[3.15, -0.3, 0.03], [0.16, 3.2, -0.18], [-0.02, 0.05, 3.52]]}, {"site": "O1", "mean": -1.88, "tensor": [[-2.22, 0.13, -0.2], [0.03, -1.74, -0.04], [-0.19, -0.06, -1.68]]}, {"site": "O2", "mean": -1.85, "tensor": [[-1.8, 0.52, -0.15], [0.48, -2.03, 0.18], [-0.17, 0.03, -1.73]]}, {"site": "O3", "mean": -1.98, "tensor": [[-1.61, -0.13, 0.31], [-0.07, -1.87, 0.6], [0.3, 0.7, -2.46]]}], "infrared_active_frequencies_cm-1": [95, 146, 151, 153, 184, 195, 225, 234, 249, 256, 272, 285, 305, 312, 340, 362, 372, 395, 422, 492, 493, 706, 749, 761, 808, 809, 837], "permittivity_that_each_adds": [1.57, 0.08, 0.55, 0.14, 0.47, 0.18, 0.17, 0.01, 0.29, 0.0, 0.36, 0.11, 0.1, 0.2, 1.25, 0.66, 0.04, 0.12, 0.0, 0.03, 0.16, 0.21, 0.08, 0.19, 0.08, 0.06, 0.01], "other_optical_frequencies_cm-1": [84, 91, 140, 140, 147, 156, 161, 197, 197, 231, 236, 252, 270, 280, 290, 290, 328, 347, 385, 411, 422, 435, 512, 538, 707, 729, 791, 797, 825, 832], "highest_polar_longitudinal_frequency_cm-1": 874}, "ground_state": {"method": "r²SCAN+U", "program": "dft", "energy_above_hull_meV_per_atom": 6, "magnetic_order": "antiferromagnetic"}, "notes_on_the_results": {"notes": ["Of the 7.13 that the ions add to the mean permittivity, 1.57 comes from the vibration at 95 cm⁻¹ (kinetic energy 67% O, 13% Fe and 11% Ca), 1.25 from that at 340 cm⁻¹ (72% O, 14% Ge and 13% Fe) and 0.66 from that at 362 cm⁻¹ (82% O and 14% Ge). The polar vibrations' mean frequency, weighted by what each adds and taken over inverse squares, is 165 cm⁻¹.", "The lowest optical vibration's kinetic energy is 57% Ge and 38% O, and the highest one's 90% O and 10% Ge.", "Where the gap without exact exchange is narrow or closed, as it is here, HSE06's electronic permittivity can be far off.", "The structure's symmetry forbids piezoelectricity.", "For comparison, the crystal was relaxed again and calculated wholly in PBEsol, with a U of 3.5 eV on Fe. Its volume there is 0.6% smaller. That gives a mean electronic permittivity of 3.92 and a static one of 11.0, with the lowest vibration at 78 cm⁻¹. That relaxation, and any run in PBEsol with phonons or Berry phases, count in this record's times, but not in its values."]}, "run_times": {"this_property": ["r²SCAN+U finite-difference Γ-point phonons with their ground state (40 atoms, 54 k-points, spin-polarised): 3.6 h on 16 vCPUs (AMD EPYC).", "r²SCAN+U single point with Berry-phase polarisation, 31 runs (40 atoms, 112 k-points, spin-polarised): 6.8 to 26 min each on 16 vCPUs (AMD EPYC), summing to 6.9 h.", "HSE06 single point (40 atoms, 20 k-points, spin-polarised): 28 min on 16 vCPUs (AMD EPYC).", "HSE06 DFPT permittivity and Born charges with their ground state (40 atoms, 20 k-points, spin-polarised): 2.2 h on 32 vCPUs (AMD EPYC).", "PBEsol+U single point, 2 runs (40 atoms, 20 k-points, spin-polarised): 32 to 35 s each on 4 vCPUs (AMD EPYC).", "PBEsol+U single point (40 atoms, 84 k-points, spin-polarised): 25 s on 16 vCPUs (AMD EPYC).", "PBEsol+U search for the lowest filling of the orbitals (40 atoms, 6 k-points, spin-polarised, light settings): 92 s on 4 vCPUs (AMD EPYC).", "PBEsol+U relaxation (40 atoms, 20 k-points, spin-polarised, 6 steps): 21 s on 16 vCPUs (AMD EPYC).", "PBEsol+U single point with band energies, 2 runs (40 atoms, 84 k-points, spin-polarised): 36 s (bands at 21 k-points) and 52 s (bands at 59 k-points) on 16 vCPUs (AMD EPYC).", "PBEsol+U DFPT Γ-point phonons, permittivity and Born charges with their ground state (40 atoms, 54 k-points, 96-point k-mesh for the field's response in a reduced basis, spin-polarised): 3.2 h on 32 vCPUs (AMD EPYC).", "Together these used 346 vCPU-hours."]}}